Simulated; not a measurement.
{"formula": "AuVTe4", "space_group": "P2_1/c", "property": "band gap", "method": {"name": "HSE06, without phonons or spin–orbit coupling", "program": "dft", "known_error": "In our tests HSE06 left no gap in two magnets that are measured to have one of about 1 eV or more."}, "notes": ["The calculation keeps the crystal's symmetry, so it could miss a gap that needs orbitals or charges to order, or atoms to pair.", "The remaining notes are on the crystal's structure and ground state.", "r²SCAN+rVV10 can give a metal moments that are too large, or that the real one lacks, and can choose the wrong order."], "caution": "The crystal's structure or ground state is in some doubt; see the notes after the results.", "values": {"band_gap_eV": 0.0}, "structure": {"cell": {"a": 6.746, "b": 6.816, "c": 6.79, "beta": 90.56}, "sites": [["Au", "2a", 0, 0, 0], ["V", "2d", 0.5, 0, 0.5], ["Te", "4e", 0.1306, 0.1113, 0.6135], ["Te", "4e", 0.3924, 0.6291, 0.6252]], "relaxed_in": "r²SCAN+rVV10", "starting_structure": "a calculated one from the Alexandria database"}, "ground_state": {"method": "r²SCAN+rVV10", "program": "dft", "energy_above_hull_meV_per_atom": 52, "band_gap_eV": 0.0, "band_gap_with_spin_orbit_eV": 0.0, "magnetic_order": "ferromagnetic"}, "notes_on_the_results": {"notes": ["Neither spin has a gap at the Fermi level in HSE06.", "The remaining notes are on the crystal's structure and ground state.", "Another structure of this formula, one built by analogy with a form of AuCrTe₄, in space group P2/m, lies 17 meV per atom below the crystal."]}, "run_times": {"this_property": ["HSE06 single point with band energies (12 atoms, 54 k-points, bands at 10 k-points, spin-polarised): 1.9 min on 16 vCPUs (Intel Xeon).", "HSE06 single point with band energies (12 atoms, 54 k-points, bands at 10 k-points, spin-polarised): 78 s on 32 vCPUs (Intel Xeon).", "PBEsol+U single point, 2 runs (12 atoms, 12 k-points, spin-polarised): 13 to 14 s each on 4 vCPUs (Intel Xeon).", "PBEsol+U search for the lowest filling of the orbitals (12 atoms, 12 k-points, spin-polarised, light settings): 22 s on 4 vCPUs (Intel Xeon).", "Together these used 74 vCPU-minutes."]}}